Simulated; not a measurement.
{"formula": "BaSrRu2Si2", "space_group": "P4mm", "property": "orbital make-up of the electronic states", "method": {"name": "r²SCAN+rVV10, with Löwdin's projections of the states", "program": "our DFT code", "known_error": "In our tests on 61 crystals, our DFT code and VASP agreed within 0.05 eV on a centre and 1 point on a share nine times in ten, but another choice of orbitals often changes a share by 10 to 60% of itself, and typically moves a centre by 0.1 eV, or by 0.3 for an early metal's d and 0.7 for a metal's p."}, "notes": ["Our DFT code projects the states on free atoms' orbitals, made orthogonal by Löwdin's method, and our own script averages over energy, so counts and shares are approximate.", "A shell's centre is the mean energy of the middle 80% of its filled states, over all its element's atoms, and its marks are the means around their 10% and 90% points. Its count includes its share of the bonds, so a formally empty shell has one too.", "Energies are from the Fermi level, and states are counted down to −12 eV, or −17 for Ba 5p and Si 3p. A shell may have gaps between its marks, so its centre is a mean and needn't be a level. Weight in a distant band can pull a mark far out, and the centre too.", "Densities of states are of both spins, and are converged to about 5%, except beside narrow peaks and in dips. Those at the Fermi level are averaged over about 0.1 eV, so beside a steep edge they take in its tail.", "The rest of the states lies in shells that aren't named, such as most elements' outer s, or in no orbital, as between the atoms. Most metals' empty p shells aren't projected on, so their neighbours' counts and shares take in part of that weight.", "The empty d shells of Ba and Sr are projected on for the shares, and not for the counts.", "The d shells of Ba and Sr are wide enough to take in part of the neighbours' states, so their weight at the Fermi level can be too high.", "These states are calculated without spin–orbit coupling, which would split Ba 5p."], "structure": {"cell": {"a": 4.258, "c": 8.87}, "sites": [["Ba", "1a", 0, 0, 0], ["Sr", "1b", 0.5, 0.5, 0.4244], ["Ru", "2c", 0.5, 0, 0.6985], ["Si", "1a", 0, 0, 0.5831], ["Si", "1b", 0.5, 0.5, 0.8149]], "relaxed_in": "r²SCAN+rVV10", "starting_structure": "a calculated one from the Open Quantum Materials Database"}, "values": {"filled_shells": {"Ba 5p": {"electrons_per_atom": 6.0, "centre_eV": -13.91, "lower_mark_eV": -14.1, "upper_mark_eV": -13.6}, "Ru 4d": {"electrons_per_atom": 7.7, "centre_eV": -2.41, "lower_mark_eV": -4.8, "upper_mark_eV": -0.7}, "Si 3p": {"electrons_per_atom": 3.0, "centre_eV": -2.99, "lower_mark_eV": -4.7, "upper_mark_eV": -0.7}}, "states_at_the_fermi_level_per_eV_per_atom": 0.42, "mean_states_per_eV_per_atom_in_ranges_from_the_fermi_level": {"−1.5 to 0 eV": 0.83, "−0.3 to 0 eV": 0.4, "0 to 0.3 eV": 0.5, "0 to 1.5 eV": 0.53}, "shares_at_the_fermi_level_percent": {"Ru 4d": 34, "Si 3p": 22, "Ba 5d": 19, "Sr 4d": 13, "the rest": 12}, "states_at_the_fermi_level_per_eV_per_atom_of_its_element": {"Ba 5d": 0.47, "Sr 4d": 0.34, "Ru 4d": 0.43, "Si 3p": 0.28}}, "ground_state": {"method": "r²SCAN+rVV10", "program": "our DFT code", "energy_above_hull_meV_per_atom": null, "magnetic_order": "ferrimagnetic", "kind_of_order_is_decided_in_this_method": false}, "notes_on_the_results": {"notes": ["Within 1.5 eV of the Fermi level the density of states, per eV and atom and averaged over about 0.1 eV, is highest (1.64) at −0.80 eV. It stays above half of that from −0.97 to −0.53 eV. Within 1.5 eV of the Fermi level it is lowest (0.36) at −0.10 eV.", "The remaining notes are on the crystal's structure and ground state.", "The magnetic order is undecided, since the lowest states are too close to rank with confidence. The spin density's absolute value adds up to 0.62 μB per formula unit, and the moments within atomic spheres, without their signs, to 0.15. Before it's relaxed, this state lies 1.7 meV per atom below the one without spin, and 1.8 on a finer k-mesh. DFT often gives a metal weak moments that the real one lacks, so this one's may not be real.", "The lowest antiferromagnetic state lies 0.3 meV per atom above this one, with the full k-points and before either is relaxed.", "The energy above the hull has no value, since the competing phases weren't searched for spins that no one atom holds, which could lower them too."]}, "run_times": {"this_property": ["Our DFT code, r²SCAN+rVV10 single point with density of states, 2 runs (6 atoms, 256 k-points, 2,048-point k-mesh for the density of states, spin-polarised): 2.6 to 5.7 min each on 4 vCPUs (Intel Xeon).", "Of these, the runs added for the analysis of the shells (methods run: r²SCAN+rVV10) used 23 vCPU-minutes.", "Of these, the runs added for the analysis of the Fermi level (methods run: r²SCAN+rVV10) used 10 vCPU-minutes.", "A calculation may also rest on runs that weren't added for it."]}}